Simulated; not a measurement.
{"series": "on α-cristobalite SiO₂(101) with 4.9 single silanols per nm²: first MMe₃ binds at O–H and loses Me as CH₄; and in this step an H atom takes the grafted group's Me, as CH₄", "what_changes": "the central atom M", "about": "These values are gathered from the members' own records, and the series may have further members that aren't given here. A pair of members is compared in the methods that have both. The methods disagree on it if two put it in opposite orders, each by more than any stated margin, and it's otherwise too close to tell if one is within that margin. Signs are counted likewise. A percentage is null where the mean size is within the margin. Agreement between methods doesn't show that they're right.", "quantities": [{"quantity": "the saddle's energy from the gas, in eV", "methods_and_checks": [{"for": ["Ga"], "about": "Plane-wave PAW DFT on slabs in VASP 6.6.1, with no zero-point terms. A learned potential proposed the structures, r²SCAN+rVV10 converged them, and any other method is a single point on those. This sort of step hasn't been checked against measurements. Where 17 of our saddles' energies from the gas were set against experiments, mostly for small molecules on silicon and metals, r²SCAN+rVV10 was off by 0.38 eV on average (70% of their mean size), and too low in 16. On the same structures the error was 0.30 eV (55%) in rev-vdW-DF2, 0.28 eV (51%) in RPBE. These checks, and any counts of repeated searches, are from calculations in our DFT code, another code. On our DFT code's structures for 81 cases, VASP's barriers and energies differed from that code's by a mean 0.016 eV in r²SCAN+rVV10 (1.4% of their mean size), by 0.009 eV or less in HSE06-D3(BJ) and RPBE (under 1%), and by 0.031 eV in rev-vdW-DF2 (3%). In the 38 quickest of 64 cases that were repeated whole, r²SCAN+rVV10's values differed by a median 0.013 eV (1%). But three of those searches ended with another path or site, and had values up to fourfold, or 1.5 eV, apart. RPBE has no dispersion term, so can put a state that dispersion binds, as it does a large adsorbed molecule, far too high. The methods' agreement is therefore also counted without it."}, {"for": ["In"], "about": "Plane-wave PAW DFT on slabs in VASP 6.6.1, with no zero-point terms. A learned potential proposed the structures, r²SCAN+rVV10 converged them, and any other method is a single point on those. This sort of step hasn't been checked against measurements. Where 17 of our saddles' energies from the gas were set against experiments, mostly for small molecules on silicon and metals, r²SCAN+rVV10 was off by 0.38 eV on average (70% of their mean size), and too low in 16. On the same structures the error was 0.30 eV (55%) in rev-vdW-DF2, 0.28 eV (51%) in RPBE. These checks, and any counts of repeated searches, are from calculations in our DFT code, another code. On our DFT code's structures for 81 cases, VASP's barriers and energies differed from that code's by a mean 0.016 eV in r²SCAN+rVV10 (1.4% of their mean size), by 0.009 eV or less in HSE06-D3(BJ) and RPBE (under 1%), and by 0.031 eV in rev-vdW-DF2 (3%). In the 38 quickest of 64 cases that were repeated whole, r²SCAN+rVV10's values differed by a median 0.013 eV (1%). But three of those searches ended with another path or site, and had values up to fourfold, or 1.5 eV, apart. RPBE has no dispersion term, so can put a state that dispersion binds, as it does a large adsorbed molecule, far too high. The methods' agreement is therefore also counted without it. A value “on a cluster” is a hybrid's on the slab, corrected to the named method on a cluster that is cut from it, and so isn't independent of that hybrid's."}], "members": [{"member": "Ga", "note": "Its own record lists a doubt. Its saddle is very loose, or another motion's.", "r²SCAN+rVV10": 0.09, "HSE06-D3(BJ)": 0.26, "rev-vdW-DF2": 0.04, "RPBE": 0.18}, {"member": "In", "note": "Its own record lists a doubt. A deeper minimum, in which a bond had already parted, isn't counted.", "r²SCAN+rVV10": -0.32, "CCSD(T) on a cluster": -0.13, "HSE06-D3(BJ)": -0.15, "rev-vdW-DF2": -0.28, "RPBE": -0.18, "ωB97M-V on a cluster": -0.16}], "agreement": {"margin": 0.03, "all methods but RPBE and CCSD(T) on a cluster and ωB97M-V on a cluster": {"on_each_member's_sign": {"agree": 2, "disagree": 0}, "on_each_pair's_order": {"agree": 1, "disagree": 0}}, "all methods": {"on_each_member's_sign": {"agree": 2, "disagree": 0}, "on_each_pair's_order": {"agree": 1, "disagree": 0}}, "HSE06-D3(BJ) against r²SCAN+rVV10": {"on_each_member's_sign": {"agree": 2, "disagree": 0}, "on_each_pair's_order": {"agree": 1, "disagree": 0}, "mean_difference": 0.17, "mean_absolute_difference_as_percent_of_the_mean_size": 82.9, "mean_absolute_difference_in_changes_between_members_as_percent_of_their_mean_size": 0.0}, "rev-vdW-DF2 against r²SCAN+rVV10": {"on_each_member's_sign": {"agree": 2, "disagree": 0}, "on_each_pair's_order": {"agree": 1, "disagree": 0}, "mean_difference": -0.005, "mean_absolute_difference_as_percent_of_the_mean_size": 22.0, "mean_absolute_difference_in_changes_between_members_as_percent_of_their_mean_size": 22.0}, "RPBE against r²SCAN+rVV10": {"on_each_member's_sign": {"agree": 2, "disagree": 0}, "on_each_pair's_order": {"agree": 1, "disagree": 0}, "mean_difference": 0.115, "mean_absolute_difference_as_percent_of_the_mean_size": 56.1, "mean_absolute_difference_in_changes_between_members_as_percent_of_their_mean_size": 12.2}}}, {"quantity": "the adsorption energy, in eV", "methods_and_checks": [{"for": ["Ga"], "about": "Plane-wave PAW DFT on slabs in VASP 6.6.1, with no zero-point terms. A learned potential proposed the structures, r²SCAN+rVV10 converged them, and any other method is a single point on those. This sort of step hasn't been checked against measurements. Where 17 of our saddles' energies from the gas were set against experiments, mostly for small molecules on silicon and metals, r²SCAN+rVV10 was off by 0.38 eV on average (70% of their mean size), and too low in 16. On the same structures the error was 0.30 eV (55%) in rev-vdW-DF2, 0.28 eV (51%) in RPBE. These checks, and any counts of repeated searches, are from calculations in our DFT code, another code. On our DFT code's structures for 81 cases, VASP's barriers and energies differed from that code's by a mean 0.016 eV in r²SCAN+rVV10 (1.4% of their mean size), by 0.009 eV or less in HSE06-D3(BJ) and RPBE (under 1%), and by 0.031 eV in rev-vdW-DF2 (3%). In the 38 quickest of 64 cases that were repeated whole, r²SCAN+rVV10's values differed by a median 0.013 eV (1%). But three of those searches ended with another path or site, and had values up to fourfold, or 1.5 eV, apart. RPBE has no dispersion term, so can put a state that dispersion binds, as it does a large adsorbed molecule, far too high. The methods' agreement is therefore also counted without it."}, {"for": ["In"], "about": "Plane-wave PAW DFT on slabs in VASP 6.6.1, with no zero-point terms. A learned potential proposed the structures, r²SCAN+rVV10 converged them, and any other method is a single point on those. This sort of step hasn't been checked against measurements. Where 17 of our saddles' energies from the gas were set against experiments, mostly for small molecules on silicon and metals, r²SCAN+rVV10 was off by 0.38 eV on average (70% of their mean size), and too low in 16. On the same structures the error was 0.30 eV (55%) in rev-vdW-DF2, 0.28 eV (51%) in RPBE. These checks, and any counts of repeated searches, are from calculations in our DFT code, another code. On our DFT code's structures for 81 cases, VASP's barriers and energies differed from that code's by a mean 0.016 eV in r²SCAN+rVV10 (1.4% of their mean size), by 0.009 eV or less in HSE06-D3(BJ) and RPBE (under 1%), and by 0.031 eV in rev-vdW-DF2 (3%). In the 38 quickest of 64 cases that were repeated whole, r²SCAN+rVV10's values differed by a median 0.013 eV (1%). But three of those searches ended with another path or site, and had values up to fourfold, or 1.5 eV, apart. RPBE has no dispersion term, so can put a state that dispersion binds, as it does a large adsorbed molecule, far too high. The methods' agreement is therefore also counted without it. A value “on a cluster” is a hybrid's on the slab, corrected to the named method on a cluster that is cut from it, and so isn't independent of that hybrid's."}], "members": [{"member": "Ga", "note": "Its own record lists a doubt. In its adsorbed state the surface is already a radical, so the gas has begun to react.", "r²SCAN+rVV10": -0.4, "HSE06-D3(BJ)": -0.27, "rev-vdW-DF2": -0.44, "RPBE": -0.4}, {"member": "In", "note": "Its own record lists a doubt. A deeper minimum, in which a bond had already parted, isn't counted. In its adsorbed state the surface is already a radical, so the gas has begun to react.", "r²SCAN+rVV10": -0.44, "CCSD(T) on a cluster": -0.27, "HSE06-D3(BJ)": -0.3, "rev-vdW-DF2": -0.44, "RPBE": -0.39, "ωB97M-V on a cluster": -0.25}], "agreement": {"margin": 0.03, "all methods but RPBE and CCSD(T) on a cluster and ωB97M-V on a cluster": {"on_each_member's_sign": {"agree": 2, "disagree": 0}, "on_each_pair's_order": {"agree": 0, "disagree": 0, "too_close_to_tell": 1}}, "all methods": {"on_each_member's_sign": {"agree": 2, "disagree": 0}, "on_each_pair's_order": {"agree": 0, "disagree": 0, "too_close_to_tell": 1}}, "HSE06-D3(BJ) against r²SCAN+rVV10": {"on_each_member's_sign": {"agree": 2, "disagree": 0}, "on_each_pair's_order": {"agree": 0, "disagree": 0, "too_close_to_tell": 1}, "mean_difference": 0.135, "mean_absolute_difference_as_percent_of_the_mean_size": 32.1, "mean_absolute_difference_in_changes_between_members_as_percent_of_their_mean_size": 25.0}, "rev-vdW-DF2 against r²SCAN+rVV10": {"on_each_member's_sign": {"agree": 2, "disagree": 0}, "on_each_pair's_order": {"agree": 0, "disagree": 0, "too_close_to_tell": 1}, "mean_difference": -0.02, "mean_absolute_difference_as_percent_of_the_mean_size": 4.8, "mean_absolute_difference_in_changes_between_members_as_percent_of_their_mean_size": 100.0}, "RPBE against r²SCAN+rVV10": {"on_each_member's_sign": {"agree": 2, "disagree": 0}, "on_each_pair's_order": {"agree": 0, "disagree": 0, "too_close_to_tell": 1}, "mean_difference": 0.025, "mean_absolute_difference_as_percent_of_the_mean_size": 6.0, "mean_absolute_difference_in_changes_between_members_as_percent_of_their_mean_size": 125.0}}}, {"quantity": "the reaction energy, in eV", "methods_and_checks": [{"for": ["Ga"], "about": "Plane-wave PAW DFT on slabs in VASP 6.6.1, with no zero-point terms. A learned potential proposed the structures, r²SCAN+rVV10 converged them, and any other method is a single point on those. This sort of step hasn't been checked against measurements. Where 17 of our saddles' energies from the gas were set against experiments, mostly for small molecules on silicon and metals, r²SCAN+rVV10 was off by 0.38 eV on average (70% of their mean size), and too low in 16. On the same structures the error was 0.30 eV (55%) in rev-vdW-DF2, 0.28 eV (51%) in RPBE. These checks, and any counts of repeated searches, are from calculations in our DFT code, another code. On our DFT code's structures for 81 cases, VASP's barriers and energies differed from that code's by a mean 0.016 eV in r²SCAN+rVV10 (1.4% of their mean size), by 0.009 eV or less in HSE06-D3(BJ) and RPBE (under 1%), and by 0.031 eV in rev-vdW-DF2 (3%). In the 38 quickest of 64 cases that were repeated whole, r²SCAN+rVV10's values differed by a median 0.013 eV (1%). But three of those searches ended with another path or site, and had values up to fourfold, or 1.5 eV, apart. RPBE has no dispersion term, so can put a state that dispersion binds, as it does a large adsorbed molecule, far too high. The methods' agreement is therefore also counted without it."}, {"for": ["In"], "about": "Plane-wave PAW DFT on slabs in VASP 6.6.1, with no zero-point terms. A learned potential proposed the structures, r²SCAN+rVV10 converged them, and any other method is a single point on those. This sort of step hasn't been checked against measurements. Where 17 of our saddles' energies from the gas were set against experiments, mostly for small molecules on silicon and metals, r²SCAN+rVV10 was off by 0.38 eV on average (70% of their mean size), and too low in 16. On the same structures the error was 0.30 eV (55%) in rev-vdW-DF2, 0.28 eV (51%) in RPBE. These checks, and any counts of repeated searches, are from calculations in our DFT code, another code. On our DFT code's structures for 81 cases, VASP's barriers and energies differed from that code's by a mean 0.016 eV in r²SCAN+rVV10 (1.4% of their mean size), by 0.009 eV or less in HSE06-D3(BJ) and RPBE (under 1%), and by 0.031 eV in rev-vdW-DF2 (3%). In the 38 quickest of 64 cases that were repeated whole, r²SCAN+rVV10's values differed by a median 0.013 eV (1%). But three of those searches ended with another path or site, and had values up to fourfold, or 1.5 eV, apart. RPBE has no dispersion term, so can put a state that dispersion binds, as it does a large adsorbed molecule, far too high. The methods' agreement is therefore also counted without it. A value “on a cluster” is a hybrid's on the slab, corrected to the named method on a cluster that is cut from it, and so isn't independent of that hybrid's."}], "members": [{"member": "Ga", "note": "Its own record lists a doubt.", "r²SCAN+rVV10": -1.34, "HSE06-D3(BJ)": -1.26, "rev-vdW-DF2": -1.49, "RPBE": -1.72}, {"member": "In", "note": "Its own record lists a doubt. A deeper minimum, in which a bond had already parted, isn't counted.", "r²SCAN+rVV10": -1.88, "CCSD(T) on a cluster": -1.77, "HSE06-D3(BJ)": -1.78, "rev-vdW-DF2": -2.0, "RPBE": -2.18, "ωB97M-V on a cluster": -1.76}], "agreement": {"margin": 0.03, "all methods but RPBE and CCSD(T) on a cluster and ωB97M-V on a cluster": {"on_each_member's_sign": {"agree": 2, "disagree": 0}, "on_each_pair's_order": {"agree": 1, "disagree": 0}}, "all methods": {"on_each_member's_sign": {"agree": 2, "disagree": 0}, "on_each_pair's_order": {"agree": 1, "disagree": 0}}, "HSE06-D3(BJ) against r²SCAN+rVV10": {"on_each_member's_sign": {"agree": 2, "disagree": 0}, "on_each_pair's_order": {"agree": 1, "disagree": 0}, "mean_difference": 0.09, "mean_absolute_difference_as_percent_of_the_mean_size": 5.6, "mean_absolute_difference_in_changes_between_members_as_percent_of_their_mean_size": 3.7}, "rev-vdW-DF2 against r²SCAN+rVV10": {"on_each_member's_sign": {"agree": 2, "disagree": 0}, "on_each_pair's_order": {"agree": 1, "disagree": 0}, "mean_difference": -0.135, "mean_absolute_difference_as_percent_of_the_mean_size": 8.4, "mean_absolute_difference_in_changes_between_members_as_percent_of_their_mean_size": 5.6}, "RPBE against r²SCAN+rVV10": {"on_each_member's_sign": {"agree": 2, "disagree": 0}, "on_each_pair's_order": {"agree": 1, "disagree": 0}, "mean_difference": -0.34, "mean_absolute_difference_as_percent_of_the_mean_size": 21.1, "mean_absolute_difference_in_changes_between_members_as_percent_of_their_mean_size": 14.8}}}]}